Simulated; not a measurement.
{"formula": "Hf2SiP3", "space_group": "P-4m2", "property": "relaxed structure and formation energy", "method": {"name": "r²SCAN", "program": "dft", "known_error": "On compounds other than oxides and halides in our tests, it missed measured formation enthalpies by 0.06 eV per atom and volumes by 1.6% on average. Its competing phases and elements may have used any of our builds. Put on one zero, their energies agreed within 0.13 meV per atom in nine of ten, but about one magnetic run in fifty ended in another state."}, "notes": ["A learned potential took the relaxation's first steps, and DFT finished it. No distortion of lower symmetry was looked for, except any that an order of spins or orbitals brings, so the crystal may be unstable against one.", "The values with spin–orbit coupling rest on a further run, with no atom moved. All the others leave it out.", "The hull is built from a list of measured and predicted phases of these elements, in the same method. Most of those were relaxed by a learned potential and then loosely by DFT, which in a few left the potential's cell as it was.", "In our tests the cohesive energies of 22 transition metals missed by 0.4 eV per atom on average, and a compound carries its elements' errors in proportion.", "The states at the Fermi level are averaged over about 0.1 eV.", "A label such as P1 counts that element's sites, in the structure's order.", "The formation energy is relative to hcp Hf, diamond Si and black P (measured enthalpies usually start from red P or else from white P, which lies higher).", "Our list of phases has no other structure of this formula, so none was compared."], "values": {"formation_energy_eV_per_atom": -0.933, "energy_above_hull_meV_per_atom": 85, "cohesive_energy_eV_per_atom": 5.52, "band_gap_eV": 0.0, "states_at_fermi_level_per_eV_per_atom": 0.25, "unenhanced_sommerfeld_coefficient_mJ_per_K2_per_mol_of_atoms": 0.58, "density_g_per_cm3": 8.07, "volume_Å3_per_atom": 16.39, "magnetic_order": "none", "formation_energy_with_spin_orbit_eV_per_atom": -0.931, "band_gap_with_spin_orbit_eV": 0.0, "states_at_fermi_level_with_spin_orbit_per_eV_per_atom": 0.25, "dimensions_of_bonding": 3, "is_polar": false, "nearest_neighbours_Å": {"Si–P": 2.48, "Hf–P": 2.66}, "neighbours": {"Hf": "7 P (4 at 2.66, 1 at 2.74 and 2 at 2.78 Å), 2 Si at 2.78 Å and 4 Hf at 3.50 Å", "Si": "4 P at 2.48 Å and 4 Hf at 2.78 Å", "P1": "4 Si at 2.48 Å and 4 Hf at 2.78 Å", "P2": "5 Hf (4 at 2.66 and 1 at 2.74 Å)"}, "shortest_distances_of_other_pairs_Å": {"Si–Si": 3.5}, "lowest_mixture_of_other_formulas": [{"formula": "HfP", "space_group": "P6_3/mmc", "share_of_atoms": 0.667, "formation_energy_eV_per_atom": -1.437, "structure_is_from": "the Materials Project"}, {"formula": "SiP", "space_group": "Cmc2_1", "share_of_atoms": 0.333, "formation_energy_eV_per_atom": -0.182, "structure_is_from": "the Materials Project"}], "energy_above_that_mixture_meV_per_atom": 85}, "structure": {"cell": {"a": 3.504, "c": 8.009}, "sites": [["Hf", "2g", 0, 0.5, 0.2691], ["Si", "1a", 0, 0, 0], ["P", "1b", 0.5, 0.5, 0], ["P", "2g", 0, 0.5, 0.6117]], "relaxed_in": "r²SCAN", "before_relaxation": {"source": "a guess, made by putting other elements into another crystal's structure, and relaxing or resizing it with learned potentials", "space_group": "P-4m2", "cell": {"a": 3.509, "c": 7.991}, "sites": [["Hf", "2g", 0, 0.5, 0.2729], ["Si", "1a", 0, 0, 0], ["P", "1b", 0.5, 0.5, 0], ["P", "2g", 0, 0.5, 0.6124]]}}, "notes_on_the_results": {"notes": ["Through its 7 P, Hf shares faces with 2 Hf, edges with 6 Hf and 2 Si, and corners with 8 Hf and 4 Si. Through its 4 P, Si shares edges with 4 Hf and 4 Si, and corners with 8 Hf and 4 Si (Si–P–Si 180°).", "The relaxed crystal is itself among the listed phases, one built by analogy with a form of Hf₂SiAs₃.", "No lower state came from starting with parallel spins."]}, "run_times": {"relaxation_and_ground_state": ["The learned potential PET-MAD, first guess at the structure, which DFT may not use (6 atoms): 21 s on 4 vCPUs (AMD EPYC).", "r²SCAN single point, 5 runs (6 atoms): from 5 s (294 k-points, light settings) to 10 s (864 k-points) on 4 vCPUs (AMD EPYC), summing to 43 s.", "r²SCAN relaxation (6 atoms, 384 k-points, 5 steps): 13 s on 4 vCPUs (AMD EPYC).", "r²SCAN single point with band energies (6 atoms, 432 k-points, bands at 214 k-points): 15 s on 4 vCPUs (AMD EPYC).", "r²SCAN single point with density of states (6 atoms, 216 k-points, 1,728-point k-mesh for the density of states): 12 s on 4 vCPUs (AMD EPYC).", "r²SCAN+SOC single point with density of states (6 atoms, 216 k-points, 1,728-point k-mesh for the density of states): 18 s on 16 vCPUs (AMD EPYC).", "Together these used 12 vCPU-minutes."]}}